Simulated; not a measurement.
{"formula": "Na3Cd2ZrO6", "space_group": "C2/m", "property": "relaxed structure and formation energy", "method": {"name": "r²SCAN", "program": "dft", "known_error": "On oxides and halides in our tests, it missed measured formation enthalpies by 0.07 eV per atom and volumes by 1% on average. Its competing phases and elements may have used any of our builds. Put on one zero, their energies agreed within 0.13 meV per atom in nine of ten, but about one magnetic run in fifty ended in another state."}, "notes": ["A learned potential took the relaxation's first steps, and DFT finished it. No distortion of lower symmetry was looked for, except any that an order of spins or orbitals brings, so the crystal may be unstable against one.", "The hull is built from a list of measured and predicted phases of these elements, in the same method. Most of those were relaxed by a learned potential and then loosely by DFT, which in a few left the potential's cell as it was.", "In our tests the cohesive energies of 22 transition metals missed by 0.4 eV per atom on average, and a compound carries its elements' errors in proportion.", "The states at the Fermi level are averaged over about 0.1 eV.", "A label such as Na1 counts that element's sites, in the structure's order.", "The formation energy is relative to bcc Na, hcp Cd, ω-Zr (lower in r²SCAN than its usual form) and O₂ molecules.", "Our list of phases has no other structure of this formula, so none was compared.", "r²SCAN can give a metal moments that are too large, or that the real one lacks, and can choose the wrong order."], "caution": "Some of these results are doubtful; see the notes after them.", "structure": {"cell": {"a": 5.745, "b": 9.719, "c": 5.845, "beta": 110.27}, "sites": [["Na", "2a", 0, 0, 0], ["Na", "4g", 0, 0.3279, 0], ["Cd", "4h", 0, 0.1675, 0.5], ["Zr", "2d", 0, 0.5, 0.5], ["O", "4i", 0.261, 0, 0.7123], ["O", "8j", 0.2234, 0.3449, 0.7245]], "relaxed_in": "r²SCAN", "before_relaxation": {"source": "a calculated one from the Alexandria database", "space_group": "C2/m", "cell": {"a": 5.777, "b": 9.948, "c": 5.918, "beta": 109.42}, "sites": [["Na", "2a", 0, 0, 0], ["Na", "4g", 0, 0.3274, 0], ["Cd", "4h", 0, 0.1667, 0.5], ["Zr", "2d", 0, 0.5, 0.5], ["O", "4i", 0.266, 0, 0.7173], ["O", "8j", 0.2264, 0.3462, 0.7221]]}}, "values": {"formation_energy_eV_per_atom": -1.961, "energy_above_hull_meV_per_atom": 61, "cohesive_energy_eV_per_atom": 4.3, "band_gap_eV": 0.0, "states_at_fermi_level_per_eV_per_atom": 0.3, "unenhanced_sommerfeld_coefficient_mJ_per_K2_per_mol_of_atoms": 0.71, "density_g_per_cm3": 5.22, "volume_Å3_per_atom": 12.76, "magnetic_order": "ferromagnetic", "kind_of_order_is_decided_in_this_method": false, "net_moment_μB_per_formula_unit": 1.0, "dimensions_of_bonding": 3, "is_polar": false, "nearest_neighbours_Å": {"Zr–O": 2.12, "Cd–O": 2.27, "Na–O": 2.37}, "neighbours": {"Na1": "6 O (4 at 2.37 and 2 at 2.61 Å) [NaO₆ octahedron, uneven bonds, angles 79 to 101°]", "Na2": "6 O (2 at 2.39, 2 at 2.43 and 2 at 2.48 Å) [NaO₆ octahedron, angles 78 to 96°]", "Cd": "6 O (4 at 2.27 and 2 at 2.39 Å) [CdO₆ octahedron, angles 80 to 96°]", "Zr": "6 O (4 at 2.12 and 2 at 2.15 Å) [ZrO₆ octahedron]", "O1": "1 Zr at 2.15 Å, 2 Cd at 2.27 Å and 3 Na (2 at 2.43 and 1 at 2.61 Å)", "O2": "1 Zr at 2.12 Å, 2 Cd at 2.27 and 2.39 Å and 3 Na (1 at 2.37, 1 at 2.39 and 1 at 2.48 Å)"}, "shortest_distances_of_other_pairs_Å": {"Na–Na": 3.19, "Cd–Zr": 3.23, "Cd–Cd": 3.26, "Na–Cd": 3.31, "Na–Zr": 3.31}, "lowest_mixture_of_other_formulas": [{"formula": "Na2ZrO3", "space_group": "C2/c", "share_of_atoms": 0.5, "formation_energy_eV_per_atom": -2.808, "structure_is_from": "the Materials Project"}, {"formula": "CdO", "space_group": "Fm-3m", "share_of_atoms": 0.333, "formation_energy_eV_per_atom": -1.257, "structure_is_from": "the Materials Project"}, {"formula": "Na2O2", "space_group": "P-62m", "share_of_atoms": 0.167, "formation_energy_eV_per_atom": -1.196, "structure_is_from": "the Materials Project"}], "energy_above_that_mixture_meV_per_atom": 61}, "notes_on_the_results": {"notes": ["Through its 6 O, each Na shares edges with 6 Na, 4 Cd and 2 Zr, and corners with 4 Cd and 2 Zr. Through its 6 O, Cd shares edges with 6 Na, 3 Cd and 3 Zr, and corners with 6 Na. Through its 6 O, Zr shares edges with 6 Na and 6 Cd, and corners with 6 Na.", "The magnetic order is undecided, since the lowest states are too close to rank with confidence.", "Its Fermi level lies about 0.2 eV below a gap of about 2.9 eV, with 1 hole between them for every 12 atoms. The crystal's carriers and moments are those of holes in its anions' p bands. A functional without exact exchange spreads such holes too far, and so can a hybrid on the same symmetric structure. A real crystal would probably trap them, on single anions or in bonds between two, and not be a magnetic metal."]}, "run_times": {"relaxation_and_ground_state": ["The learned potential PET-MAD, first guess at the structure, which DFT may not use (12 atoms): 17 s on 4 vCPUs (AMD EPYC).", "r²SCAN single point, 2 runs (12 atoms): 22 s (63 k-points, spin-polarised) and 22 s (192 k-points, light settings) on 4 vCPUs (Intel Xeon).", "r²SCAN single point, 30 runs (spin-polarised): from 8 s (12 atoms, 192 k-points, light settings) to 52 s (24 atoms, 324 k-points) on 16 vCPUs (Intel Xeon), summing to 9.7 min.", "r²SCAN relaxation (12 atoms, 256 k-points, spin-polarised, 9 steps): 56 s on 16 vCPUs (Intel Xeon).", "r²SCAN single point with band energies, 2 runs (12 atoms, 648 k-points, spin-polarised): 27 s (bands at 15 k-points) and 36 s (bands at 454 k-points) on 16 vCPUs (Intel Xeon).", "Together these used 3.2 vCPU-hours."]}}